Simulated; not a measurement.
{"formula": "YScAu2Si2", "space_group": "P3m1", "property": "Bader charges", "method": {"name": "r²SCAN, with Bader's analysis of the density", "program": "our DFT code", "known_error": "In our tests on over 100 crystals, our DFT code's and VASP's mean charges of an element differed by 0.01 e in the median, and by about 0.3 e at most, in perchlorates, where our DFT code's match a calculation with all the electrons."}, "notes": ["Sites are numbered by element in the order of the structure's list, and are given only where an element's atoms differ by 0.05 e or more.", "A Bader charge is not an oxidation state: in a salt it's usually smaller, and in an alloy it also counts how the atoms share the space.", "Our own script averages the atoms' charges, and gives any maximum of the density on a bond between two like atoms of a non-metal or metalloid to those atoms.", "Electrons between the atoms, as in an electride, count as an atom's unless the density has a maximum there.", "The values leave out spin–orbit coupling."], "values": {"mean_charges_e": {"Y": 1.76, "Sc": 1.64, "Au": -1.46, "Si": -0.24}, "charges_of_unlike_sites_e": {"Si1": -0.14, "Si2": -0.34}, "mean_basin_volumes_Å3": {"Y": 15.2, "Sc": 10.9, "Au": 25.6, "Si": 18.5}}, "structure": {"cell": {"a": 4.282, "c": 7.188}, "sites": [["Y", "1a", 0, 0, 0], ["Sc", "1a", 0, 0, 0.4981], ["Au", "1b", "1/3", "2/3", 0.3043], ["Au", "1c", "2/3", "1/3", 0.7581], ["Si", "1b", "1/3", "2/3", 0.6967], ["Si", "1c", "2/3", "1/3", 0.2234]], "relaxed_in": "r²SCAN", "starting_structure": "a calculated one from the Open Quantum Materials Database"}, "ground_state": {"method": "r²SCAN", "program": "our DFT code", "energy_above_hull_meV_per_atom": 12, "magnetic_order": "none"}, "run_times": {"this_property": ["Our DFT code, r²SCAN single point with Bader charges (6 atoms, 972 k-points): 28 s on 4 vCPUs (AMD EPYC)."]}}